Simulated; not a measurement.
{"formula": "Li2InGaS4", "space_group": "I-4", "property": "effective masses", "method": {"name": "r²SCAN without spin–orbit coupling or phonons, as the bare bands' conductivity masses, averaged over each edge's carriers at 300 K", "program": "The DFT code and BoltzTraP2 26.3.1", "known_error": "In our tests against HSE06 with spin–orbit coupling, r²SCAN's mean masses were 8% off for the electrons of 12 semiconductors and 13% off for the holes of nine, which were mostly too light."}, "notes": ["A carrier's mass is the harmonic mean over directions.", "The distance to the next band is the least at one k-point, among the states within 0.1 eV of the edge.", "The remaining notes are on the crystal's structure and ground state.", "The gap in r²SCAN is typically 20 to 30% too narrow, by our tests."], "structure": {"cell": {"a": 5.64, "c": 10.759}, "sites": [["Li", "2a", 0, 0, 0], ["Li", "2c", 0, 0.5, 0.25], ["In", "2b", 0, 0, 0.5], ["Ga", "2d", 0, 0.5, 0.75], ["S", "8g", 0.2332, 0.2583, 0.8688]], "relaxed_in": "r²SCAN", "starting_structure": "a calculated one from the Open Quantum Materials Database"}, "values": {"electron_mass_mₑ": 0.37, "electron_masses_by_direction_mₑ": {"in the ab plane": 0.37, "along c": 0.39}, "electron_density_of_states_mass_mₑ": 0.36, "effective_density_of_conduction_states_at_300_K_per_cm3": 5.4e+18, "conduction_bottom_at": "Γ", "distance_to_the_next_conduction_band_eV": 0.89, "hole_mass_mₑ": 1.2, "hole_masses_by_direction_mₑ": {"in the ab plane": 1.2, "along c": 1.1}, "hole_density_of_states_mass_mₑ": 1.5, "effective_density_of_valence_states_at_300_K_per_cm3": 4.5e+19, "valence_top_at": "Γ", "distance_to_the_next_valence_band_eV": 0.02}, "ground_state": {"method": "r²SCAN", "program": "dft", "energy_above_hull_meV_per_atom": 2, "magnetic_order": "none"}, "run_times": {"this_property": ["r²SCAN single point with band energies, 2 runs (8 atoms, 4×4×4 k-mesh): 9 s (bands at 49 k-points) and 17 s (bands at 80 k-points) on 4 vCPUs.", "r²SCAN single point with band energies, 4 runs (8 atoms, 4×4×4 k-mesh): from 6 s (bands at 320 k-points) to 9 s (bands at 260 k-points) on 16 vCPUs, summing to 29 s.", "BoltzTraP2, band interpolation and Boltzmann transport (8 atoms, 4 bands, 625 irreducible k-points): 23 s on 4 vCPUs (AMD EPYC).", "Together these used 11 vCPU-minutes."]}}